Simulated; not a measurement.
{"formula": "La2Co5Si4", "space_group": "Fmmm", "property": "plasma frequency and Fermi velocity", "method": {"name": "r²SCAN", "program": "The DFT code and BoltzTraP2 26.3.1", "known_error": "In our tests on 28 metals, its plasma frequencies missed the measured ones by 13% in the median and were mostly too high, most of all in the magnets Fe and FeSn, at 1.7 and 2.6 times the measured."}, "notes": ["BoltzTraP2 interpolated the bands from 1555 irreducible k-points. The sums over the Fermi surface are at 300 K, without spin–orbit coupling. The plasma frequency is Drude's, unscreened. All electrons are taken to have one mean free path λ, which isn't calculated. Correlations that make electrons heavier are left out.", "These are the figures of the magnetic order that is given, and can change much with that order.", "The remaining notes are on the crystal's structure and ground state.", "r²SCAN puts the magnetic metals Cr, Fe and Co too low in energy beside many of their compounds, so one that has been made can seem unstable, most of all where that element is among its competing phases.", "r²SCAN can give a metal moments that are too large, or that the real one lacks, and can choose the wrong order."], "values": {"plasma_frequency_eV": 3.34, "rms_fermi_velocity_1e5_m_per_s": 3.68, "resistivity_times_mean_free_path_1e-16_ohm_m2": 17.9, "lowest_plasma_frequency_eV": 3.06, "highest_plasma_frequency_eV": 3.55, "resistivity_times_mean_free_path_along_best_axis_1e-16_ohm_m2": 15.9, "resistivity_times_mean_free_path_along_worst_axis_1e-16_ohm_m2": 22.3, "spin_polarisation_of_current_percent": 64}, "structure": {"cell": {"a": 5.645, "b": 9.94, "c": 12.281}, "sites": [["La", "8i", 0, 0, 0.3652], ["Co", "4a", 0, 0, 0], ["Co", "8e", 0.25, 0.25, 0], ["Co", "8f", 0.25, 0.25, 0.25], ["Si", "16m", 0, 0.157, 0.1298]], "relaxed_in": "r²SCAN", "starting_structure": "a calculated one from the Alexandria database"}, "ground_state": {"method": "r²SCAN", "program": "dft", "energy_above_hull_meV_per_atom": 63, "magnetic_order": "ferromagnetic"}, "notes_on_the_results": {"notes": ["The plasma frequency is 3.55 eV along b, 3.39 along a and 3.06 along c, with a root mean square of 3.34.", "The resistivity times λ is 15.9 × 10⁻¹⁶ Ω m² along b, 16.7 along a and 22.3 along c, with a harmonic mean of 17.9.", "The mean plasma frequency is 3.03 eV for the majority spin and 1.41 eV for the minority spin, which add in squares. In these sums the two spins have 0.31 and 0.18 states per eV and atom, with root-mean-square velocities of 4.21 and 2.55 × 10⁵ m/s. With one relaxation time, the current's spin polarisation is 64%, in favour of the majority spin."]}, "run_times": {"this_property": ["r²SCAN single point with band energies, 10 runs (11 atoms, 640 k-points, spin-polarised): from 22 s (bands at 240 k-points) to 44 s (bands at 519 k-points) on 16 vCPUs (AMD EPYC), summing to 6.2 min.", "BoltzTraP2, band interpolation and Boltzmann transport, 4 runs (11 atoms, 11 bands): from 4 s (95 irreducible k-points) to 13 s (1,555 irreducible k-points) on 4 vCPUs (Intel Xeon), summing to 30 s.", "Together these used 1.7 vCPU-hours."]}}